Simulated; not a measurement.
{"formula": "Zr2CuSb3", "space_group": "P-4m2", "property": "electron–phonon coupling and superconductivity", "method": {"name": "Harmonic phonons and their coupling to the electrons by linear response in r²SCAN, without spin–orbit coupling, and then the isotropic Eliashberg equations, with an assumed μ* of 0.13, the conventional value (arXiv:cond-mat/9604124), which we take at the phonons' root mean square energy", "program": "dft", "known_error": "In our tests on 39 superconductors it gave 0.3 to 5.5 times the measured transition temperature, and typically 1.3 times, on 20 its λ was typically 1.5 times the value inferred from experiment, and a few metals that hardly superconduct, or don't, got transitions of up to 12 K."}, "notes": ["The mesh of phonons stands for a supercell 11 Å wide. The electrons' smearing of 0.4 eV, with which the phonons were calculated, can hide a weak charge-density wave. For the sums over the Fermi surface, the phonons and their coupling were interpolated onto a much denser mesh.", "A transition temperature of zero means that none was found down to 0.1 K.", "Our own script gets the gap at 0 K, which is Δ and not 2Δ, from the isotropic transition by Mitrović's fit, the coherence length from that gap, and the penetration depth from λ and the plasma energy, as means over directions for a crystal without defects."], "caution": "Some of these results are doubtful; see the notes after them.", "structure": {"cell": {"a": 3.926, "c": 8.633}, "sites": [["Zr", "2g", 0, 0.5, 0.2634], ["Cu", "1a", 0, 0, 0], ["Sb", "1b", 0.5, 0.5, 0], ["Sb", "2g", 0, 0.5, 0.623]], "relaxed_in": "r²SCAN", "starting_structure": "a measured one from the Crystallography Open Database"}, "values": {"electron_phonon_coupling_lambda": 0.37, "lambda_by_the_element_that_moves": {"Zr": 0.11, "Cu": 0.07, "Sb": 0.2}, "three_lowest_branches_share_of_lambda_percent": 31, "most_strongly_coupled_share_of_the_zone_that_gives_half_of_lambda_percent": 42, "superconducting_temperature_K": 0.13, "superconducting_temperature_at_other_mu_star_K": {"0.10": 0.36, "0.16": 0}, "superconducting_temperature_anisotropic_K": 0.12, "superconducting_temperature_by_mcmillans_formula_K": 0.15, "superconducting_temperature_by_allen_and_dynes_formula_K": 0.15, "superconducting_gap_meV": 0.019, "london_penetration_depth_nm": 65, "coherence_length_nm": 4100, "sommerfeld_coefficient_with_phonon_enhancement_mJ_per_K2_per_mol_of_formula_units": 7.5, "states_of_both_spins_at_fermi_level_per_eV_per_atom": 0.39, "plasma_energy_eV": 3.6, "root_mean_square_fermi_speed_1e6_m_per_s": 0.53, "coupling_weighted_logarithmic_mean_phonon_energy_meV": 13, "coupling_weighted_root_mean_square_phonon_energy_meV": 15, "lambda_times_mean_square_phonon_energy_meV2": 87, "phonon_energy_below_which_half_of_lambda_lies_meV": 12, "highest_phonon_energy_meV": 25}, "ground_state": {"method": "r²SCAN", "program": "dft", "energy_above_hull_meV_per_atom": 65, "magnetic_order": "none"}, "notes_on_the_results": {"notes": ["The density of states is averaged over much less than 0.1 eV, and a mean over that range differs from it.", "The anisotropic transition temperature is from equations that let the gap vary over the Fermi surface, and follow the density of states away from the Fermi level. At a quarter of that temperature, the middle 90% of the states at the Fermi level have gaps of 0.013 to 0.020 meV, a spread of 41% of their mean. With a transition under 1 K, that spread is unsure, and isn't among the values.", "With an eighth of the points on the mesh for the Fermi surface, λ comes out 1% lower, and the transition within 0.1 K. The full mesh's density of states is within 3% of the converged one. The phonons' own mesh wasn't refined. At q = (0, 0, 0.5), q = (0.5, 0, 0.5) and q = (0.5, 0.5, 0.5) in the reciprocal axes of the cell that is given, where a distortion would double the primitive cell, the phonons are merely interpolated, so an instability there could be missed."]}, "run_times": {"this_property": ["r²SCAN single point, 2 runs (6 atoms): 5 s (64 k-points) and 15 s (648 k-points) on 4 vCPUs (AMD EPYC).", "r²SCAN relaxation (6 atoms, 294 k-points, 4 steps): 14 s on 4 vCPUs (AMD EPYC).", "r²SCAN relaxation (6 atoms, 648 k-points, 4 steps): 10 s on 16 vCPUs (AMD EPYC).", "r²SCAN DFPT electron–phonon coupling with its ground state, Boltzmann resistivity and Eliashberg equations (6 atoms, 216 k-points, 8-point q-mesh, 4,096-point fine k- and q-mesh): 25 min on 16 vCPUs (AMD EPYC).", "Together these used 6.8 vCPU-hours."]}}